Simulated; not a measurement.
{"formula": "CaEu2SbO6", "space_group": "P2_1/c", "property": "Bader charges", "method": {"name": "r²SCAN, with Bader's analysis of the density", "program": "our DFT code", "known_error": "In our tests on over 100 crystals, our DFT code's and VASP's mean charges of an element differed by 0.01 e in the median, and by about 0.3 e at most, in perchlorates, where our DFT code's match a calculation with all the electrons."}, "notes": ["A Bader charge is not an oxidation state: in a salt it's usually smaller, and in an alloy it also counts how the atoms share the space.", "Our own script averages the atoms' charges, and gives any maximum of the density on a bond between two like atoms of a non-metal or metalloid to those atoms.", "Electrons between the atoms, as in an electride, count as an atom's unless the density has a maximum there.", "The values leave out spin–orbit coupling.", "The remaining notes are on the crystal's structure and ground state.", "r²SCAN can make the volume of a compound of divalent Eu 5% too small. It also binds trivalent Eu too weakly, by about 0.6 eV for each Eu atom beyond its usual error, in our test against measurement.", "r²SCAN can choose the wrong magnetic order in a metal."], "caution": "The crystal's structure or ground state is in some doubt; see the notes after the results.", "values": {"mean_charges_e": {"Ca": 1.57, "Eu": 1.88, "Sb": 3.03, "O": -1.39}, "mean_basin_volumes_Å3": {"Ca": 11.0, "Eu": 16.6, "Sb": 8.8, "O": 14.0}}, "structure": {"cell": {"a": 5.675, "b": 5.908, "c": 9.959, "beta": 124.93}, "sites": [["Ca", "2a", 0, 0, 0], ["Eu", "4e", 0.2615, 0.0537, 0.7475], ["Sb", "2d", 0.5, 0, 0.5], ["O", "4e", 0.1601, 0.0469, 0.2699], ["O", "4e", 0.2655, 0.6806, 0.0509], ["O", "4e", 0.3888, 0.2191, 0.0637]], "relaxed_in": "r²SCAN", "starting_structure": "a guess, made by putting other elements into another crystal's structure, and relaxing or resizing it with learned potentials"}, "ground_state": {"method": "r²SCAN", "program": "our DFT code", "energy_above_hull_meV_per_atom": 0, "magnetic_order": "antiferromagnetic", "kind_of_order_is_decided_in_this_method": false}, "notes_on_the_results": {"notes": ["The remaining notes are on the crystal's structure and ground state.", "Its Eu has a moment of about 6 μB, which marks it as trivalent, or nearly so. The real trivalent ion has no moment in its ground state, since its orbital moment, which is left out here, cancels its spin. r²SCAN also puts its one empty majority-spin 4f level at or just above the Fermi level, which closes any real gap or makes it far too narrow.", "The magnetic order is undecided, since the lowest states are too close to rank with confidence.", "r²SCAN puts europium's filled 4f states too high, which often closes a gap. In that functional the crystal's electrons nearly fill whole bands, so the real one may well be a semiconductor."]}, "run_times": {"this_property": ["Our DFT code, r²SCAN single point with Bader charges (20 atoms, 336 k-points, spin-polarised): 10 min on 16 vCPUs (Intel Xeon)."]}}